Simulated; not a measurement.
{"formula": "BaTiO3", "space_group": "P4mm", "property": "core-level binding energy in X-ray photoemission", "of": {"line": "O 1s"}, "method": {"name": "HSE06 without the valence electrons' spin–orbit coupling, with a core electron taken out of one atom in a supercell of 80 atoms, and the valence electrons relaxed (ΔSCF)", "program": "dft", "known_error": "In our tests without moments, this calculation in HSE06 missed 25 measured lines of B to Ti by 0.45 eV on average, mostly on the low side."}, "notes": ["The hole leaves the supercell charged. The DFT code adds 0.38 eV for its periodic images, with the electrons' permittivity of 5.0 to 5.7 that it gives in r²SCAN.", "Counted from the valence band's top, an energy tells as much of that top as of the atom's charge, and a spectrum that is counted from the Fermi level would lie higher.", "The sites of O are numbered as the structure lists them, and a value without a site is the mean over its atoms.", "The energies are the calculation's own, with no measured line to set their scale. In the supercell, the DFT code's search for a lower state of the electrons was off. Satellites, vibrations and surfaces are left out.", "The remaining notes are on the crystal's structure and ground state.", "The gap in r²SCAN is typically 20 to 30% too narrow, by our tests."], "values": {"binding_energy_from_the_valence_band_top_eV": 526.39, "binding_energy_from_the_valence_band_top_by_site_eV": {"O1": 526.57, "O2": 526.3}, "counted_from": "the valence band's top"}, "structure": {"cell": {"a": 3.972, "c": 4.113}, "sites": [["Ba", "1a", 0, 0, 0], ["Ti", "1b", 0.5, 0.5, 0.4819], ["O", "1b", 0.5, 0.5, 0.0391], ["O", "2c", 0.5, 0, 0.5222]], "relaxed_in": "r²SCAN", "starting_structure": "a measured one from the Crystallography Open Database"}, "ground_state": {"method": "r²SCAN", "program": "dft", "energy_above_hull_meV_per_atom": 0, "magnetic_order": "none"}, "notes_on_the_results": {"notes": ["The same calculation in plain r²SCAN gives a mean of 527.74 eV. Part of that difference is the core's own, and alike in all of the element's crystals."]}, "run_times": {"this_property": ["HSE06 single point (5 atoms, 144 k-points): 6 s on 16 vCPUs (Intel Xeon).", "r²SCAN DFPT permittivity and Born charges with their ground state (5 atoms, 250 k-points, 250-point k-mesh for the density and further k-points of its own for the field's response): 17 s on 4 vCPUs (Intel Xeon).", "pydefect, image-charge correction: 3 s on 4 vCPUs (AMD EPYC).", "HSE06 ΔSCF core-level binding energy from a ground state and a spin-polarised core-hole run, 2 runs (80 atoms, 9 k-points): 31 to 51 min each on 32 vCPUs (Intel Xeon).", "r²SCAN single point (5 atoms, 144 k-points): 9 s on 4 vCPUs (Intel Xeon).", "r²SCAN ΔSCF core-level binding energy from a ground state and a spin-polarised core-hole run, 2 runs (80 atoms, 9 k-points): 76 s to 1.9 min each on 16 vCPUs (Intel Xeon).", "Together these used 45 vCPU-hours."]}}